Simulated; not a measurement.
{"formula": "Ca3PI3", "space_group": "I4_132", "property": "phonon spectrum", "method": {"name": "harmonic phonons by finite displacements in r²SCAN+rVV10", "program": "The DFT code for the forces and phonopy 4.13 for the interpolation, with our own scripts for the force constants and sums", "known_error": "In our tests of r²SCAN on insulators without moments, the highest optical frequency at Γ, without any longitudinal shift, was typically 1.3% from the measured one (91 crystals) and the entropy at 298 K 1.2% (62), with nine in ten within about 6 and 4%, but one soft polar mode was 30% too low."}, "notes": ["The force constants are from frozen waves at 2 distinct wavevectors, on a superlattice that is at least 12 Å across.", "The LO–TO splitting is from Born charges and ε∞ found by perturbation theory with r²SCAN.", "The optical frequencies at Γ are without the shift of the longitudinal modes.", "The sums over the modes are given whether or not the crystal survives to each temperature, and leave out anharmonicity and thermal expansion.", "An instability between the calculated wavevectors could be missed, as could a weak one to a uniform strain.", "The Debye temperature is that of a Debye spectrum with the same mean frequency, and can lie far from the usual one, which rests on the sound waves.", "The dispersion's lines are in the reciprocal axes of the conventional cell, and run from Γ up to the wave that doubles the primitive cell. A point with * is interpolated, which is least sure for the lowest branches, and can make a real mode imaginary. At ζ = 0 the longitudinal modes have their shift for that direction.", "The values leave out spin–orbit coupling.", "The remaining notes are on the crystal's structure and ground state.", "The gap in r²SCAN+rVV10 is typically 20 to 30% too narrow, by our tests."], "values": {"has_imaginary_modes": false, "highest_frequency_cm-1": 304, "optical_frequencies_at_gamma_cm-1": [51, 51, 51, 56, 60, 60, 60, 64, 64, 64, 64, 64, 69, 69, 69, 72, 72, 72, 72, 72, 72, 72, 72, 77, 79, 79, 79, 85, 85, 87, 87, 87, 92, 108, 108, 108, 120, 120, 120, 128, 134, 134, 134, 148, 148, 156, 156, 156, 158, 158, 158, 164, 164, 164, 165, 165, 171, 201, 201, 201, 203, 203, 203, 205, 205, 215, 215, 215, 222, 236, 243, 243, 243, 258, 258, 258, 274, 274, 274, 275, 275], "highest_longitudinal_frequency_at_gamma_cm-1": 304, "frequencies_at_zone_boundary_cm-1": {"H": [39, 39, 41, 47, 47, 47, 47, 47, 47, 54, 56, 56, 66, 66, 66, 69, 69, 69, 75, 75, 75, 75, 75, 75, 76, 76, 76, 81, 81, 81, 82, 82, 82, 86, 86, 86, 109, 109, 122, 122, 122, 122, 123, 123, 123, 152, 152, 152, 153, 153, 156, 156, 156, 165, 165, 165, 175, 175, 180, 180, 180, 188, 188, 188, 190, 196, 196, 196, 233, 237, 237, 237, 247, 247, 247, 249, 249, 251, 272, 272, 272, 275, 275, 275]}, "dispersion_cm-1": {"(ζ, 0, 0)": {"ζ = 0": [0, 0, 0, 51, 51, 51, 56, 60, 60, 60, 64, 64, 64, 65, 65, 69, 69, 69, 71, 71, 72, 72, 72, 72, 72, 72, 77, 79, 79, 79, 85, 85, 87, 87, 87, 92, 108, 108, 113, 120, 120, 128, 128, 134, 134, 134, 148, 148, 156, 156, 157, 158, 158, 158, 164, 164, 165, 165, 167, 171, 201, 201, 201, 203, 203, 203, 205, 205, 215, 215, 215, 222, 236, 243, 243, 246, 258, 258, 274, 274, 274, 275, 275, 304], "ζ = 1/2*": [26, 27, 45, 46, 48, 50, 52, 57, 58, 58, 60, 63, 63, 64, 65, 67, 68, 69, 69, 70, 73, 73, 74, 75, 76, 77, 78, 79, 81, 81, 83, 84, 85, 86, 86, 88, 103, 109, 112, 119, 120, 121, 124, 126, 133, 141, 146, 153, 154, 157, 158, 159, 159, 162, 166, 168, 168, 168, 171, 177, 188, 189, 191, 192, 199, 199, 204, 206, 223, 226, 227, 229, 238, 244, 246, 249, 253, 255, 271, 272, 274, 276, 277, 294], "ζ = 1": [39, 39, 41, 47, 47, 47, 47, 47, 47, 54, 56, 56, 66, 66, 66, 69, 69, 69, 75, 75, 75, 75, 75, 75, 76, 76, 76, 81, 81, 81, 82, 82, 82, 86, 86, 86, 109, 109, 122, 122, 122, 122, 123, 123, 123, 152, 152, 152, 153, 153, 156, 156, 156, 165, 165, 165, 175, 175, 180, 180, 180, 188, 188, 188, 190, 196, 196, 196, 233, 237, 237, 237, 247, 247, 247, 249, 249, 251, 272, 272, 272, 275, 275, 275]}, "(ζ, ζ, 0)": {"ζ = 0": [0, 0, 0, 51, 51, 51, 56, 60, 60, 60, 64, 64, 64, 65, 65, 69, 69, 69, 71, 71, 72, 72, 72, 72, 72, 72, 77, 79, 79, 79, 85, 85, 87, 87, 87, 92, 108, 108, 113, 120, 120, 128, 128, 134, 134, 134, 148, 148, 156, 156, 157, 158, 158, 158, 164, 164, 165, 165, 167, 171, 201, 201, 201, 203, 203, 203, 205, 205, 215, 215, 215, 222, 236, 243, 243, 246, 258, 258, 274, 274, 274, 275, 275, 304], "ζ = 1/4*": [19, 22, 34, 48, 49, 52, 54, 59, 60, 61, 61, 62, 63, 65, 65, 67, 68, 69, 70, 70, 72, 72, 74, 75, 76, 77, 77, 78, 80, 81, 82, 85, 87, 87, 88, 89, 104, 107, 111, 117, 121, 123, 125, 126, 137, 139, 145, 148, 157, 157, 158, 159, 159, 160, 164, 165, 167, 169, 170, 173, 190, 191, 196, 200, 201, 202, 208, 210, 218, 220, 220, 224, 237, 242, 245, 249, 254, 256, 270, 274, 276, 276, 277, 301], "ζ = 1/2*": [34, 35, 40, 43, 52, 54, 55, 55, 56, 58, 61, 63, 64, 65, 65, 67, 68, 69, 71, 72, 72, 72, 73, 74, 77, 78, 79, 80, 81, 83, 83, 85, 85, 85, 86, 89, 102, 105, 110, 116, 117, 120, 124, 125, 138, 140, 143, 150, 156, 158, 160, 161, 161, 161, 165, 165, 168, 172, 177, 178, 180, 181, 192, 198, 198, 199, 209, 211, 221, 225, 225, 225, 238, 242, 248, 248, 252, 253, 270, 272, 276, 277, 278, 299]}, "(ζ, ζ, ζ)": {"ζ = 0": [0, 0, 0, 51, 51, 51, 56, 60, 60, 60, 64, 64, 64, 65, 65, 69, 69, 69, 71, 71, 72, 72, 72, 72, 72, 72, 77, 79, 79, 79, 85, 85, 87, 87, 87, 92, 108, 108, 113, 120, 120, 128, 128, 134, 134, 134, 148, 148, 156, 156, 157, 158, 158, 158, 164, 164, 165, 165, 167, 171, 201, 201, 201, 203, 203, 203, 205, 205, 215, 215, 215, 222, 236, 243, 243, 246, 258, 258, 274, 274, 274, 275, 275, 304], "ζ = 1/2*": [39, 39, 40, 40, 50, 50, 56, 56, 59, 59, 62, 62, 64, 64, 66, 66, 70, 70, 71, 71, 71, 71, 76, 76, 78, 78, 79, 79, 83, 83, 83, 83, 86, 86, 88, 88, 102, 102, 112, 112, 114, 114, 123, 123, 141, 141, 142, 142, 158, 158, 161, 161, 162, 162, 166, 166, 169, 169, 175, 175, 186, 186, 189, 189, 205, 205, 212, 212, 219, 219, 221, 221, 240, 240, 247, 247, 252, 252, 270, 270, 278, 278, 293, 293], "ζ = 1": [39, 39, 41, 47, 47, 47, 47, 47, 47, 54, 56, 56, 66, 66, 66, 69, 69, 69, 75, 75, 75, 75, 75, 75, 76, 76, 76, 81, 81, 81, 82, 82, 82, 86, 86, 86, 109, 109, 122, 122, 122, 122, 123, 123, 123, 152, 152, 152, 153, 153, 156, 156, 156, 165, 165, 165, 175, 175, 180, 180, 180, 188, 188, 188, 190, 196, 196, 196, 233, 237, 237, 237, 247, 247, 247, 249, 249, 251, 272, 272, 272, 275, 275, 275]}}, "density_of_states": {"bin_width_cm-1": 20, "percent_of_modes": [0, 2, 9, 22, 9, 6, 5, 8, 9, 6, 4, 5, 6, 6, 1, 0]}, "mean_frequency_cm-1": 137, "mean_frequency_by_element_cm-1": {"Ca": 168, "P": 231, "I": 75}, "debye_temperature_of_the_mean_frequency_K": 263, "widest_gap_cm-1": 12, "branch_groups": [{"branches": 36, "range_cm-1": [0, 92], "kinetic_energy_percent": {"I": 91}}, {"branches": 42, "range_cm-1": [102, 258], "kinetic_energy_percent": {"Ca": 76, "P": 17}}, {"branches": 6, "range_cm-1": [270, 304], "kinetic_energy_percent": {"P": 76, "Ca": 23}}], "zero_point_energy_meV_per_atom": 25.5, "vibrational_free_energy_meV_per_atom": {"50 K": 24, "100 K": 18, "200 K": -6, "298 K": -42, "600 K": -196, "1000 K": -460}, "vibrational_entropy_J_per_K_mol_atoms": {"50 K": 6.3, "100 K": 16.2, "200 K": 30.5, "298 K": 39.8, "600 K": 56.8, "1000 K": 69.4}, "isochoric_heat_capacity_J_per_K_mol_atoms": {"50 K": 10.4, "100 K": 17.9, "200 K": 22.6, "298 K": 23.8, "600 K": 24.7, "1000 K": 24.8}, "isochoric_specific_heat_at_298_K_J_per_g_K": 0.314, "mean_on_site_force_constant_N_per_m": {"Ca": 73, "P": 105, "I": 48}, "rms_displacement_along_one_axis_at_298_K_Å": {"Ca": 0.114, "P": 0.102, "I": 0.123}, "rms_displacement_along_one_axis_at_0_K_Å": {"Ca": 0.054, "P": 0.053, "I": 0.045}}, "structure": {"cell": {"a": 12.262}, "sites": [["Ca", "24g", 0.125, 0.1083, 0.3583], ["P", "8a", 0.125, 0.125, 0.125], ["I", "24h", 0.125, 0.3803, 0.8697]], "relaxed_in": "r²SCAN+rVV10", "starting_structure": "a measured one from the Crystallography Open Database"}, "ground_state": {"method": "r²SCAN+rVV10", "program": "dft", "energy_above_hull_meV_per_atom": 0, "magnetic_order": "none"}, "notes_on_the_results": {"notes": ["The zone's boundary is listed only where a wave doubles the cell. The softest mode there has 87% of its kinetic energy on I and 12% on Ca. I moves furthest."]}, "run_times": {"this_property": ["r²SCAN+rVV10 single point (28 atoms, 32 k-points): 71 s on 4 vCPUs (Intel Xeon).", "r²SCAN+rVV10 single point, 14 runs: from 41 s (28 atoms, 32 k-points) to 3.0 min (56 atoms, 16 k-points) on 16 vCPUs (Intel Xeon), summing to 19 min.", "r²SCAN DFPT permittivity and Born charges with their ground state (28 atoms, 3×3×3 k-mesh, further k-points of its own for the field's response): 56 s on 16 vCPUs (Intel Xeon).", "phonopy, phonon spectrum and thermal properties from given force constants (28 atoms): 3 s on 4 vCPUs (AMD EPYC).", "phonopy, phonon density of states from given force constants (28 atoms): 1 s on 4 vCPUs (AMD EPYC).", "phonopy, phonon dispersion from given force constants (28 atoms): 2 s on 4 vCPUs (AMD EPYC).", "Together these used 5.3 vCPU-hours."]}}